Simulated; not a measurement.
{"material": "amorphous SiO₂/largely crystalline HfO₂ with an oxide layer of 50% Dy and 50% Po", "family": "dipole layers between amorphous silica and largely crystalline hafnia", "design": {"dopant": "Dy", "codopant": "Po", "share": 50}, "added_cations_1e14_per_cm2": {"Dy": 3.63, "Po": 3.63}, "method": "Learned potentials made this structure. NEP89 quenched the two films, and PET-MAD relaxed them, and then, with every mass set to 25 u, melted the middle of the stack at 5000 K, held it at 3200 K for 4.5 ps, cooled it to 1400 K in 9 ps and then to 100 K, and relaxed it. r²SCAN in our DFT code at 500 eV (PAW, Γ point, dipole correction) then relaxed it for up to 12 steps, towards 0.12 eV/Å. Atoms tagged 0 stayed where the potentials put them, and those tagged 2 moved as one body. The undoped stacks' and crystalline oxides' values were calculated beforehand in our DFT code, with the same PAW files. A threshold shift is the vacuum step of a blank, which is the same stack with a layer of HfO₂, less this stack's. The learned potential is poor for open 4f shells, so it melted Y in place of Dy, and only the DFT relaxation tells the two apart. There Dy is trivalent, with its 4f electrons held in the core, so their levels are left out of the gap.", "check_against_measurements": "This method missed its check: for six elements, differences between mean shifts were 0.32 V off, where 0.25 was allowed and predicting no change gives 0.44. That supports a large change's direction, and not its size. The other quantities are unchecked. Measured with Dy alone, in other stacks: about −0.25 V from a 1 nm cap, of which an unknown share reached the interface (Van Elshocht et al., Journal of Vacuum Science and Technology B 27, 209, 2009). No measured shift was compared for Po.", "limits": "There is no silicon channel, gate metal or fixed charge, and the layer was put at the interface by hand. The potentials have no explicit long-range electrostatics. PET-MAD's energies favour large dipoles more than r²SCAN's do, so it probably exaggerates differences between layers. The slab's free faces can set its gap. The melt's height is fixed by an assumed volume for each oxide, which the added thickness mostly repeats.", "note": "This is one small glass. Its step scatters from glass to glass by 0.6 to 1.2 V, depending on the layer, so only the mean of many is a prediction. A state's shares are as our DFT code divides it among the atoms, and another division would give other shares.", "caution": "Some of these results are doubtful; see the notes after them.", "zero_of_the_shifts": "The blank only adds HfO₂ to HfO₂, which should shift nothing, yet its vacuum step lies 0.26 ± 0.05 V from that of the stack with no layer, for an unknown cause. So the zero of these shifts is unsure by about that much, and those from the blank were mostly more negative than the measured ones.", "threshold_shift_of_all_cells_V": {"mean": -0.681, "standard_error": 0.073, "cells": 126, "mean_from_the_stack_with_no_layer": -0.402}, "r2SCAN": {"vacuum_step_hafnia_less_silica_eV": -0.503, "slab_gap_eV": 3.179, "highest_filled_state_shares": {"Si": 0.0, "O": 0.95, "Hf": 0.05, "Dy": 0.0, "Po": 0.0}, "lowest_empty_state_shares": {"Si": 0.0, "O": 0.49, "Hf": 0.04, "Dy": 0.02, "Po": 0.45}, "threshold_shift_V": -0.87, "largest_force_left_eV_per_angstrom": 0.051, "dopants": {"Dy": {"effective_coordination_number": 5.79, "oxygen_bond_angstrom": 2.292, "share_of_its_oxygens_on_Si": 0.05, "share_of_its_oxygens_on_Hf": 0.81}, "Po": {"effective_coordination_number": 3.57, "oxygen_bond_angstrom": 2.071, "share_of_its_oxygens_on_Si": 0.14, "share_of_its_oxygens_on_Hf": 0.57}}, "Si_O_Si_bridges": 46, "oxygens_on_one_Si": 4, "O_O_bonds": 0}, "structure_from_the_learned_potentials": {"cell_angstrom": [10.5, 10.5, 29.0], "elements": "Si Si Si O Si O Si O O O O Si Si Si Si O O Si O Si Si O O Si O Si O O Si O O Si O Si O Si Si O Si Si Si O O O O O O O O Si O O O O Si O O O O O O O O O O O O O O O O O O Hf Hf O O O O O O O O O Hf O O O O O O O O Hf O O O Hf O Hf O O Hf O Hf Hf Hf O O O Hf O O Hf Hf O O Hf O O Hf Hf O O O Hf Hf O O Hf Hf O Hf O O O O Hf Hf O O Hf O O Dy O O Po O Po O Dy Dy O O Po O O Dy O O O O O O Po", "tags": "1011110001110111010111011010011010000100011100000101010010010000010101112111121121112221222121112212112211222222221122221121211112112121121212211111111111111111111111", "positions_angstrom": [[2.933, 7.182, 11.026], [4.583, 10.281, 6.014], [5.562, 6.072, 10.904], [0.904, 0.436, 11.061], [9.93, 8.71, 12.116], [8.351, 3.788, 9.965], [7.96, 3.932, 8.4], [3.571, 0.845, 5.257], [2.392, 4.998, 7.519], [3.925, 2.474, 13.952], [5.383, 4.527, 10.505], [8.378, 6.253, 11.672], [2.43, 1.911, 5.773], [4.468, 1.4, 12.912], [4.549, 3.149, 10.355], [3.074, 0.618, 9.742], [4.439, 0.126, 7.617], [1.824, 4.42, 11.426], [9.932, 1.533, 7.273], [9.487, 3.696, 11.106], [9.81, 0.768, 11.065], [4.383, 6.857, 11.737], [4.771, 2.489, 8.795], [2.449, 10.411, 11.067], [6.795, 6.176, 11.941], [3.667, 1.329, 8.419], [0.475, 4.066, 10.592], [2.744, 3.464, 5.345], [8.448, 7.494, 6.571], [0.494, 8.856, 13.289], [3.285, 0.379, 12.358], [3.612, 7.319, 6.302], [1.895, 6.078, 11.647], [7.721, 10.218, 5.833], [0.664, 5.128, 5.653], [2.115, 6.365, 8.35], [6.062, 6.389, 8.04], [9.517, 2.217, 11.738], [2.249, 4.91, 5.894], [8.604, 1.15, 8.126], [9.87, 1.815, 5.669], [3.009, 3.668, 10.623], [3.181, 6.594, 9.538], [8.707, 6.469, 10.088], [9.361, 3.34, 5.332], [0.924, 1.578, 5.204], [7.606, 2.42, 7.942], [9.434, 7.773, 7.849], [8.337, 8.736, 5.531], [9.892, 7.316, 9.342], [4.711, 6.505, 7.18], [5.011, 2.112, 11.503], [7.852, 10.403, 7.446], [10.32, 8.372, 10.516], [9.651, 4.77, 6.075], [9.295, 4.494, 7.648], [0.666, 6.385, 9.021], [6.132, 10.405, 5.488], [3.072, 6.178, 5.245], [9.079, 4.867, 12.187], [4.128, 8.732, 5.715], [7.008, 7.414, 7.265], [8.808, 6.131, 5.741], [6.715, 4.896, 8.03], [2.352, 7.602, 7.311], [8.915, 7.486, 12.55], [8.712, 0.802, 5.09], [2.577, 8.755, 11.028], [2.51, 1.845, 7.401], [9.106, 0.798, 9.608], [5.888, 6.894, 9.561], [1.686, 3.904, 12.954], [8.667, 1.701, 23.837], [3.158, 7.001, 19.719], [8.207, 0.046, 19.778], [7.21, 6.787, 17.877], [6.882, 0.191, 18.039], [8.637, 3.452, 21.883], [1.975, 1.663, 20.075], [1.736, 4.573, 15.863], [0.982, 8.687, 23.91], [4.513, 8.678, 20.256], [7.222, 5.277, 19.99], [2.109, 5.197, 19.669], [4.791, 5.19, 22.367], [8.67, 8.694, 23.846], [8.634, 10.441, 21.891], [4.571, 6.81, 18.239], [5.911, 3.443, 22.07], [3.421, 1.694, 23.849], [8.64, 6.952, 21.881], [4.534, 1.644, 19.993], [0.667, 6.946, 22.081], [3.091, 3.384, 19.7], [4.499, 3.62, 18.172], [9.763, 5.241, 20.194], [3.423, 8.685, 23.837], [7.381, 6.943, 23.463], [1.638, 10.428, 18.23], [10.047, 5.198, 22.368], [0.413, 8.923, 16.295], [8.308, 9.895, 15.346], [7.376, 3.447, 23.463], [3.388, 6.923, 21.889], [8.485, 6.948, 19.802], [3.097, 10.387, 19.77], [10.047, 8.693, 22.38], [3.382, 10.446, 21.892], [3.382, 3.434, 21.883], [3.421, 5.181, 23.843], [10.048, 1.695, 22.375], [0.98, 1.696, 23.905], [0.978, 5.196, 23.901], [7.378, 10.445, 23.471], [5.746, 5.204, 18.611], [9.728, 7.106, 18.129], [0.659, 3.445, 22.084], [2.132, 10.441, 23.48], [6.232, 8.691, 23.895], [0.66, 10.443, 22.097], [8.454, 3.566, 19.769], [6.55, 0.518, 15.453], [6.226, 5.194, 23.892], [1.904, 3.054, 17.992], [8.668, 5.202, 23.834], [9.004, 3.168, 16.225], [5.829, 1.926, 18.379], [7.244, 1.858, 19.949], [9.656, 10.389, 18.483], [2.13, 6.937, 23.474], [0.478, 8.756, 18.628], [1.963, 8.685, 20.084], [4.79, 1.695, 22.373], [9.833, 8.535, 20.299], [6.228, 1.7, 23.896], [9.753, 1.794, 20.227], [7.342, 8.691, 19.847], [4.799, 8.689, 22.37], [0.482, 1.614, 18.575], [5.906, 10.444, 22.086], [10.013, 3.414, 14.516], [2.131, 3.441, 23.472], [5.913, 6.94, 22.072], [4.569, 5.158, 20.256], [0.805, 5.232, 17.95], [10.232, 1.582, 16.538], [3.619, 7.585, 14.935], [5.441, 7.912, 14.27], [7.545, 2.205, 15.472], [0.596, 5.064, 14.288], [6.711, 6.532, 15.148], [2.791, 9.125, 16.41], [5.767, 8.72, 18.329], [2.139, 0.47, 15.475], [9.349, 5.354, 16.108], [8.438, 7.208, 16.258], [5.625, 0.485, 13.658], [9.766, 3.458, 18.181], [3.078, 2.409, 15.89], [7.11, 3.578, 18.019], [1.906, 7.331, 17.964], [4.041, 9.968, 18.043], [5.657, 9.1, 15.93], [9.104, 10.125, 11.97], [5.068, 1.517, 16.514], [10.414, 10.448, 15.037]]}, "structure_after_r2SCAN": {"cell_angstrom": [10.5, 10.5, 29.0], "elements": "Si Si Si O Si O Si O O O O Si Si Si Si O O Si O Si Si O O Si O Si O O Si O O Si O Si O Si Si O Si Si Si O O O O O O O O Si O O O O Si O O O O O O O O O O O O O O O O O O Hf Hf O O O O O O O O O Hf O O O O O O O O Hf O O O Hf O Hf O O Hf O Hf Hf Hf O O O Hf O O Hf Hf O O Hf O O Hf Hf O O O Hf Hf O O Hf Hf O Hf O O O O Hf Hf O O Hf O O Dy O O Po O Po O Dy Dy O O Po O O Dy O O O O O O Po", "tags": "1011110001110111010111011010011010000100011100000101010010010000010101112111121121112221222121112212112211222222221122221121211112112121121212211111111111111111111111", "positions_angstrom": [[2.916, 7.16, 11.006], [4.583, 10.281, 6.014], [5.556, 6.056, 10.893], [0.882, 0.419, 11.046], [9.927, 8.709, 12.076], [8.339, 3.78, 9.962], [7.96, 3.932, 8.4], [3.571, 0.845, 5.257], [2.392, 4.998, 7.519], [3.88, 2.479, 13.818], [5.39, 4.509, 10.513], [8.377, 6.25, 11.647], [2.43, 1.911, 5.773], [4.453, 1.362, 12.852], [4.554, 3.136, 10.347], [3.044, 0.605, 9.715], [4.439, 0.126, 7.617], [1.816, 4.394, 11.392], [9.932, 1.533, 7.273], [9.484, 3.679, 11.09], [9.791, 0.76, 11.057], [4.364, 6.824, 11.717], [4.771, 2.489, 8.795], [2.423, 10.383, 11.032], [6.797, 6.188, 11.909], [3.667, 1.329, 8.419], [0.469, 4.027, 10.553], [2.744, 3.464, 5.345], [8.448, 7.494, 6.571], [0.51, 8.889, 13.212], [3.272, 0.333, 12.312], [3.612, 7.319, 6.302], [1.865, 6.058, 11.597], [7.721, 10.218, 5.833], [0.664, 5.128, 5.653], [2.115, 6.365, 8.35], [6.062, 6.389, 8.04], [9.508, 2.205, 11.735], [2.249, 4.91, 5.894], [8.604, 1.15, 8.126], [9.87, 1.815, 5.669], [3.014, 3.655, 10.603], [3.19, 6.57, 9.524], [8.702, 6.462, 10.063], [9.361, 3.34, 5.332], [0.924, 1.578, 5.204], [7.606, 2.42, 7.942], [9.434, 7.773, 7.849], [8.337, 8.736, 5.531], [9.89, 7.307, 9.329], [4.711, 6.505, 7.18], [5.022, 2.061, 11.449], [7.852, 10.403, 7.446], [10.306, 8.379, 10.478], [9.651, 4.77, 6.075], [9.295, 4.494, 7.648], [0.667, 6.38, 9.016], [6.132, 10.405, 5.488], [3.072, 6.178, 5.245], [9.085, 4.87, 12.149], [4.128, 8.732, 5.715], [7.008, 7.414, 7.265], [8.808, 6.131, 5.741], [6.715, 4.896, 8.03], [2.352, 7.602, 7.311], [8.937, 7.471, 12.53], [8.712, 0.802, 5.09], [2.558, 8.729, 10.975], [2.51, 1.845, 7.401], [9.101, 0.793, 9.601], [5.874, 6.89, 9.556], [1.67, 3.913, 12.923], [8.569, 1.756, 23.591], [3.058, 7.061, 19.487], [8.124, 0.1, 19.548], [7.092, 6.859, 17.637], [6.792, 0.269, 17.716], [8.538, 3.507, 21.637], [1.866, 1.719, 19.871], [1.649, 4.667, 15.747], [0.884, 8.742, 23.665], [4.411, 8.729, 20.006], [7.119, 5.33, 19.732], [2.012, 5.256, 19.464], [4.693, 5.244, 22.121], [8.572, 8.748, 23.601], [8.536, 10.495, 21.645], [4.462, 6.863, 17.988], [5.813, 3.498, 21.825], [3.323, 1.749, 23.603], [8.541, 7.006, 21.635], [4.426, 1.704, 19.754], [0.568, 7.001, 21.836], [2.99, 3.44, 19.481], [4.389, 3.673, 17.922], [9.67, 5.298, 19.917], [3.324, 8.739, 23.591], [7.282, 6.997, 23.217], [1.529, 10.487, 18.02], [9.949, 5.252, 22.122], [0.354, 8.964, 16.114], [8.268, 9.87, 15.185], [7.277, 3.502, 23.217], [3.289, 6.978, 21.643], [8.374, 7.012, 19.565], [2.982, 10.439, 19.546], [9.949, 8.747, 22.134], [3.283, 10.501, 21.646], [3.284, 3.489, 21.637], [3.322, 5.235, 23.597], [9.949, 1.75, 22.129], [0.882, 1.75, 23.659], [0.879, 5.25, 23.655], [7.28, 10.499, 23.225], [5.636, 5.265, 18.359], [9.615, 7.168, 17.89], [0.561, 3.5, 21.839], [2.033, 10.496, 23.234], [6.133, 8.745, 23.649], [0.562, 10.497, 21.851], [8.342, 3.622, 19.538], [6.542, 0.511, 15.42], [6.128, 5.248, 23.646], [1.794, 3.111, 17.798], [8.569, 5.256, 23.588], [8.883, 3.231, 16.031], [5.717, 2.002, 18.162], [7.138, 1.901, 19.692], [9.543, 10.437, 18.233], [2.032, 6.992, 23.228], [0.374, 8.81, 18.4], [1.854, 8.736, 19.86], [4.692, 1.749, 22.127], [9.718, 8.601, 20.054], [6.13, 1.755, 23.65], [9.641, 1.841, 19.989], [7.241, 8.765, 19.594], [4.7, 8.743, 22.124], [0.389, 1.668, 18.366], [5.808, 10.499, 21.84], [9.977, 3.45, 14.371], [2.033, 3.496, 23.226], [5.814, 6.994, 21.826], [4.476, 5.206, 20.0], [0.66, 5.3, 17.811], [10.134, 1.629, 16.328], [3.554, 7.69, 14.651], [5.374, 8.066, 14.066], [7.493, 2.215, 15.231], [0.544, 5.092, 14.177], [6.61, 6.644, 14.896], [2.703, 9.128, 16.214], [5.655, 8.762, 18.111], [2.042, 0.516, 15.306], [9.202, 5.411, 15.874], [8.308, 7.257, 16.025], [5.574, 0.42, 13.598], [9.658, 3.502, 17.96], [3.006, 2.458, 15.752], [7.013, 3.635, 17.754], [1.813, 7.384, 17.745], [3.93, 10.021, 17.813], [5.569, 9.114, 15.782], [9.069, 10.107, 11.936], [4.97, 1.571, 16.312], [10.379, 10.51, 14.902]]}, "notes_on_the_results": {"known_limit": "Where our DFT code holds a lanthanide's 4f shell in the core, it uses pslibrary's PAW files with an added f projector. That projector was set by agreement with VASP, so a repeat in VASP isn't wholly independent. "}, "run_times": ["melt and quench of 2 cells with the learned potential PET-MAD, 64 runs (166 atoms): 2,064 to 7,037 s each on 4 vCPUs (AMD EPYC, Intel Xeon).", "r²SCAN relaxation in our DFT code, 128 runs (166 atoms): 518 to 2,985 s each on 16 vCPUs (AMD EPYC, Intel Xeon).", "HSE06 single point in our DFT code, 4 runs (166 atoms): 875 to 1,582 s each on 16 vCPUs (AMD EPYC, Intel Xeon)."]}